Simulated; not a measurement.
{"formula": "C14H13CoNO7", "space_group": "P-1", "property": "Bader charges", "method": {"name": "r²SCAN+rVV10, with Bader's analysis of the density", "program": "our DFT code", "known_error": "In our tests on over 100 crystals, our DFT code's and VASP's mean charges of an element differed by 0.01 e in the median, and by about 0.3 e at most, in perchlorates, where our DFT code's match a calculation with all the electrons."}, "notes": ["Sites are numbered by element in the order of the structure's list, and are given only where an element's atoms differ by 0.05 e or more.", "A Bader charge is not an oxidation state: in a salt it's usually smaller, and in an alloy it also counts how the atoms share the space.", "Our own script averages the atoms' charges, and gives any maximum of the density on a bond between two like atoms of a non-metal or metalloid to those atoms.", "The remaining notes are on the crystal's structure and ground state.", "Without a U, the gap in r²SCAN+rVV10 of a compound with moments on an open d shell can be several times too narrow.", "r²SCAN+rVV10 can choose the wrong magnetic order, or give one to a crystal that really has none."], "caution": "The crystal's structure or ground state is in some doubt; see the notes after the results.", "structure": {"cell": {"a": 4.633, "b": 9.687, "c": 14.812, "alpha": 100.91, "beta": 92.53, "gamma": 95.93}, "sites": [["N", "2i", 0.1142, 0.2894, 0.2683], ["H", "2i", 0.0733, 0.1313, 0.5241], ["H", "2i", 0.0509, 0.4031, 0.6121], ["H", "2i", 0.2137, 0.9329, 0.4307], ["H", "2i", 0.1924, 0.9215, 0.885], ["H", "2i", 0.2592, 0.4968, 0.2643], ["H", "2i", 0.2521, 0.3664, 0.9033], ["H", "2i", 0.3152, 0.7332, 0.3206], ["H", "2i", 0.3519, 0.1365, 0.1994], ["H", "2i", 0.3839, 0.5753, 0.5454], ["H", "2i", 0.4199, 0.9357, 0.0428], ["H", "2i", 0.4688, 0.3925, 0.0632], ["H", "2i", 0.4988, 0.3146, 0.2032], ["H", "2i", 0.5125, 0.7324, 0.4105], ["Co", "2i", 0.2366, 0.1184, 0.6948], ["C", "2i", 0.0557, 0.8119, 0.695], ["C", "2i", 0.1145, 0.4302, 0.2975], ["C", "2i", 0.0557, 0.5163, 0.6343], ["C", "2i", 0.0958, 0.7876, 0.079], ["C", "2i", 0.1009, 0.8546, 0.9302], ["C", "2i", 0.1516, 0.2375, 0.0995], ["C", "2i", 0.1525, 0.3068, 0.951], ["C", "2i", 0.2244, 0.8092, 0.1754], ["C", "2i", 0.2248, 0.8649, 0.0182], ["C", "2i", 0.2723, 0.3208, 0.0403], ["C", "2i", 0.2449, 0.7569, 0.6262], ["C", "2i", 0.2382, 0.6124, 0.5976], ["C", "2i", 0.2994, 0.2415, 0.1926], ["C", "2i", 0.4564, 0.8505, 0.585], ["O", "2i", 0.0353, 0.8662, 0.4205], ["O", "2i", 0.0287, 0.9388, 0.7263], ["O", "2i", 0.0691, 0.7653, 0.2356], ["O", "2i", 0.3735, 0.2085, 0.4699], ["O", "2i", 0.4814, 0.8681, 0.1913], ["O", "2i", 0.4614, 0.984, 0.6061], ["O", "2i", 0.508, 0.7144, 0.3431]], "relaxed_in": "r²SCAN+rVV10", "starting_structure": "a measured one from the Crystallography Open Database"}, "values": {"mean_charges_e": {"N": -1.29, "H": 0.25, "Co": 1.47, "C": 0.38, "O": -1.26}, "charges_of_unlike_sites_e": {"H1": 0.63, "H2": 0.12, "H3": 0.64, "H4": 0.08, "H5": 0.13, "H6": 0.07, "H7": 0.64, "H8": 0.11, "H9": 0.09, "H10": 0.07, "H11": 0.04, "H12": 0.05, "H13": 0.63, "C1": 1.33, "C2": 0.43, "C3": 0.04, "C4": -0.02, "C5": -0.04, "C6": -0.03, "C7": -0.01, "C8": 1.7, "C9": -0.02, "C10": -0.03, "C11": -0.01, "C12": -0.03, "C13": 0.31, "C14": 1.73}, "mean_basin_volumes_Å3": {"N": 10.7, "H": 4.7, "Co": 9.2, "C": 9.2, "O": 14.9}}, "ground_state": {"method": "r²SCAN+rVV10", "program": "our DFT code", "energy_above_hull_meV_per_atom": 160, "magnetic_order": "ferromagnetic", "kind_of_order_is_decided_in_this_method": false}, "notes_on_the_results": {"notes": ["The basins leave out 3% of the cell, where the density is under 0.001 electrons per bohr³.", "The remaining notes are on the crystal's structure and ground state.", "The magnetic order is undecided, since the lowest states are too close to rank with confidence."]}, "run_times": {"this_property": ["Our DFT code, r²SCAN+rVV10 single point with Bader charges (72 atoms, 96 k-points, spin-polarised): 9.5 min on 32 vCPUs (Intel Xeon)."]}}